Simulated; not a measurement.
{"formula": "ZnMoN2", "space_group": "P6_3/mmc", "property": "effective masses", "method": {"name": "r²SCAN without spin–orbit coupling or phonons, as the bare bands' conductivity masses, averaged over each edge's carriers at 300 K", "program": "The DFT code and BoltzTraP2 26.3.1"}, "notes": ["A carrier's mass is the harmonic mean over directions.", "The distance to the next band is the least at one k-point, among the states within 0.1 eV of the edge.", "Coordinates of k are in the reciprocal axes of the conventional cell."], "caution": "Some of these results are doubtful; see the notes after them.", "structure": {"cell": {"a": 2.905, "c": 10.694}, "sites": [["Zn", "2a", 0, 0, 0], ["Mo", "2c", "1/3", "2/3", 0.25], ["N", "4f", "1/3", "2/3", 0.6294]], "relaxed_in": "r²SCAN", "starting_structure": "a calculated one from the Open Quantum Materials Database"}, "values": {"electron_mass_mₑ": 0.55, "electron_masses_by_direction_mₑ": {"in the ab plane": 0.62, "along c": 0.45}, "electron_density_of_states_mass_mₑ": 1.8, "effective_density_of_conduction_states_at_300_K_per_cm3": 6.1e+19, "conduction_bottom_at": "near k = (0.15, 0.15, 0)", "distance_to_the_next_conduction_band_eV": 0.94, "hole_mass_mₑ": 0.8, "hole_masses_by_direction_mₑ": {"in the ab plane": 0.77, "along c": 0.86}, "hole_density_of_states_mass_mₑ": 0.8, "effective_density_of_valence_states_at_300_K_per_cm3": 1.8e+19, "valence_top_at": "Γ", "distance_to_the_next_valence_band_eV": 0.93}, "ground_state": {"method": "r²SCAN", "program": "dft", "energy_above_hull_meV_per_atom": 22, "magnetic_order": "none"}, "notes_on_the_results": {"notes": ["The gap of these bands, 0.48 eV, is well under HSE06's with spin–orbit coupling, 0.98, so their edges may be other states than the real ones, or have other shapes.", "The remaining notes are on the crystal's structure and ground state.", "Another structure of this formula, one from the Materials Project in space group P6_3mc, lies 15 meV per atom below the crystal.", "In r²SCAN, a gap as narrow as this crystal's is often half the real one, or less."], "on_the_method": {"known_error": "These bands' gap is far from HSE06's, which our tests don't cover, and a light band's mass can then be off by a factor of two or more."}}, "run_times": {"this_property": ["r²SCAN single point with band energies, 6 runs (8 atoms, 363 k-points): from 6 s (bands at 20 k-points) to 14 s (bands at 320 k-points) on 4 vCPUs (AMD EPYC), summing to 60 s.", "BoltzTraP2, band interpolation and Boltzmann transport (8 atoms, 3 bands, 439 irreducible k-points): 48 s on 4 vCPUs (AMD EPYC).", "Together these used 7.2 vCPU-minutes."]}}